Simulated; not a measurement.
{"formula": "SrAlGeF", "space_group": "P4/nmm", "property": "band gap", "method": {"name": "HSE06, without phonons or spin–orbit coupling", "program": "dft", "known_error": "In our tests HSE06 closed several narrow gaps, of up to 0.3 eV, and an optical one of 0.75 eV. A zero can also be false where the real crystal has a lower symmetry."}, "notes": ["The calculation keeps the crystal's symmetry, so it could miss a gap that needs orbitals or charges to order, or atoms to pair."], "caution": "The crystal's structure or ground state is in some doubt; see the notes after the results.", "structure": {"origin_choice": 2, "cell": {"a": 4.107, "c": 9.396}, "sites": [["Sr", "2c", 0.25, 0.25, 0.3519], ["Al", "2a", 0.75, 0.25, 0], ["Ge", "2c", 0.25, 0.25, 0.8327], ["F", "2b", 0.75, 0.25, 0.5]], "relaxed_in": "r²SCAN", "starting_structure": "a calculated one, made by putting other elements into a structure from the Materials Project or the Crystallography Open Database and relaxing it with the learned potential PET-OMat"}, "values": {"band_gap_eV": 0.0}, "ground_state": {"method": "r²SCAN", "program": "dft", "energy_above_hull_meV_per_atom": 0, "band_gap_eV": 0.0, "magnetic_order": "none"}, "notes_on_the_results": {"notes": ["The bands touch, cross or nearly do, so any gap is under 0.05 eV.", "The band edges aren't followed once the gap has closed, so how far the bands overlap or have crossed is unknown.", "The remaining notes are on the crystal's structure and ground state.", "The ground state's bands, in r²SCAN, touch or overlap only slightly, and that functional can close a real gap."]}, "run_times": {"this_property": ["HSE06 single point with band energies (8 atoms, 147 k-points, bands at 5 k-points): 75 s on 16 vCPUs (AMD EPYC)."]}}